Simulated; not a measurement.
{"formula": "RbPdAlF6", "space_group": "Pnma", "property": "altermagnetism and spin splitting", "method": {"name": "r²SCAN", "program": "dft", "known_error": "Its classing of a given order agreed with a second analysis for all 137 antiferromagnets in our tests, so it is as sure as the calculated order and structure."}, "notes": ["The remaining notes are on the crystal's structure and ground state.", "r²SCAN can choose the wrong magnetic order, or give one to a crystal that really has none."], "caution": "Some of these results are doubtful; see the notes after them.", "values": {"is_altermagnet": false, "largest_spin_moment_within_a_sphere_μB": 1.4, "best_other_order_less_best_altermagnet_meV_per_magnetic_atom": -0.1}, "structure": {"cell": {"a": 7.265, "b": 7.116, "c": 10.059}, "sites": [["Rb", "4c", 0.03, 0.25, 0.369], ["Pd", "4c", 0.2121, 0.25, 0.7354], ["Al", "4a", 0, 0, 0], ["F", "4c", 0.0365, 0.25, 0.0126], ["F", "4c", 0.4509, 0.25, 0.8595], ["F", "8d", 0.1252, 0.5047, 0.8459], ["F", "8d", 0.2126, 0.5346, 0.0893]], "relaxed_in": "r²SCAN", "starting_structure": "a calculated one from the Materials Project"}, "ground_state": {"method": "r²SCAN", "program": "dft", "energy_above_hull_meV_per_atom": 0, "magnetic_order": "antiferromagnetic"}, "notes_on_the_results": {"notes": ["In the calculated order, spins are opposed in all of the Pd–Pd pairs at 3.64 Å. The real crystal's pattern can be another.", "It isn't an altermagnet, since an inversion takes one spin's atoms to the other's, which makes the two spins' bands the same at every k-point. Of the orders that were searched, the best altermagnet lies within 0.5 meV per Pd of it, which is too close to rank. That compares the best order of each sort on the structure and k-points of the search's rougher runs, and so leaves out what each gains by relaxing.", "The remaining notes are on the crystal's structure and ground state.", "Without a U, the gap in r²SCAN of a compound with moments on an open d shell can be several times too narrow."]}}